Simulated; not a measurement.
{"formula": "TeSeO4", "space_group": "Cc", "property": "point defect", "of": {"defect": "Sb on Te's site"}, "method": {"name": "r²SCAN supercell at one k-point, searched from several starting structures in PBEsol, corrected for its size, and set against HSE06's band edges", "program": "VASP 6.6.1, with our DFT code for the band edges and the permittivity, and pydefect 0.10.1 for the correction", "known_error": "Twenty donors' levels were 0.15 eV from measured ones on average, but the seven deeper than 0.1 eV were 0.4 off and the worst 1.4; formation energies were 0.5 eV off for Schottky and Frenkel pairs, nearly all in halides, and a like calculation of neutral oxygen vacancies was 0.8 eV off."}, "notes": ["The remaining notes are on the crystal's structure and ground state.", "The gap in r²SCAN is typically 20 to 30% too narrow, by our tests.", "With spin–orbit coupling a gap in r²SCAN is usually too narrow, so it needn't be nearer the real one than the gap without."], "caution": "Some of these results are doubtful; see the notes after them.", "values": {"host_band_gap_eV": 4.19, "stable_charges": [1, -1], "further_charges_may_be_stable": true, "transition_levels": [{"charges": "+1/-1", "above_valence_band_eV": 1.41, "below_conduction_band_eV": 2.78}], "formation_energy_with_fermi_level_at_valence_band_top_eV": {"+1": -0.44, "-1": 2.39}, "formation_energy_with_fermi_level_in_mid_gap_eV": 0.3, "growth_for_these_energies": {"favours_the_defect": "most", "chemical_potentials_from_elements_at_0_K_eV": {"Sb": -2.48, "Te": -1.0}, "in_equilibrium_with": ["O₂ gas at 1000 K and 1 bar", "elemental Se", "solid Sb₂O₃(TeO₃)₂ from the Materials Project"]}}, "structure": {"cell": {"a": 8.078, "b": 12.558, "c": 4.462, "beta": 123.4}, "sites": [["Te", "4a", 0, 0.1107, 0], ["Se", "4a", 0.0014, 0.3777, 0.2583], ["O", "4a", 0.1881, 0.3902, 0.1809], ["O", "4a", 0.3146, 0.1068, 0.3123], ["O", "4a", 0.498, 0.4528, 0.885], ["O", "4a", 0.4988, 0.2544, 0.8238]], "relaxed_in": "r²SCAN", "starting_structure": "a measured one from the Crystallography Open Database"}, "ground_state": {"method": "r²SCAN", "program": "our DFT code", "energy_above_hull_meV_per_atom": 0, "magnetic_order": "none"}, "notes_on_the_results": {"notes": ["Charges from +1 to −1 were calculated, in a supercell of 60 atoms whose images lie 9.8 Å apart. There, at one mean-value k-point, away from Γ, VASP relaxed eight defect structures with PBEsol, and then, with r²SCAN, the best at each charge that the defect held. A relaxation stops, often at its first step in the second functional, once it is predicted to gain under 4 meV more in the first or 8 meV in the second, and that gain is counted. One that runs out of steps may have up to 50 meV left. The size correction (after Kumagai and Oba) uses a static permittivity taken as 7 to 165 by axis. In our DFT code's perturbation theory with r²SCAN a polar vibration is too near zero in frequency to fix the permittivity, and that vibration is taken as real and very soft. Of two sites it is on the one that is lowest at a charge of −1, by 0.01 eV in PBEsol. Its other charges were started only there, and on another site its levels may differ.", "Aligned by the mean electrostatic potential, HSE06's valence-band top lies 0.49 eV below r²SCAN's, and its conduction-band bottom 0.32 eV above r²SCAN's, whose gap is 3.39 eV with the supercell's settings. These values leave out spin–orbit coupling, which narrows the ground state's gap by 0.13 eV. Unless it is said below, a deep level stays put while those edges move, so its depth changes by that edge's shift.", "The level (+1/−1) takes more than one electron at once, but there the charge 0 lies 0.03 eV higher with its hole self-trapped (and its self-interaction taken out), so near that a negative U isn't shown.", "At a charge of −1, it has 5 O at 2.01 to 2.35 Å, where Te had 5 O at 1.90 to 2.23 Å. At a charge of +1, it has 6 O at 1.95 to 2.37 Å, where Te had 5 O at 1.90 to 2.23 Å, and lies 0.3 Å off the site, and one O atom has moved 0.7 Å towards the defect's site.", "The following capture's numbers are only for information, and aren't settled, since one of its two states is never stable. At a charge of 0 the defect can capture an electron from the conduction-band bottom, which frees 2.81 eV. The atoms then move, by 4.0 amu^½ Å in mass-weighted distance, and give 1.13 eV to phonons, so the emission peaks at 1.68 eV. Of that relaxation, 0.37 eV is the correction for the cell's size, mostly for the ions' polarisation beyond it. The motion and its forces are only those within the cell. By the forces that set off that motion, the phonons' mean energy is 61 meV, and so the Huang–Rhys factor is 19. That makes the band 0.62 eV wide at half its height in the cold, and 0.68 eV at 300 K. The two states' parabolas cross 0.62 eV up, which is the classical barrier to capture without light. Any error in HSE06's gap passes into these energies. This capture is at the level (0/−1), 1.38 eV above the valence-band top and 2.81 eV below the conduction-band bottom. That isn't among the levels above, since the state at a charge of 0 misses being stable by 0.03 eV where it comes nearest. In that state the hole traps itself. 35% of its orbital is on one Sb, with 37% in all on four O nearby. The Sb's 5 bonds to O, of 2.01 to 2.35 Å, shorten by between 0.06 and 0.21 Å. The Sb moves 0.19 Å relative to those neighbours.", "With the Fermi level at the valence-band top, the formation energy is 1.01 eV at a charge of 0. By these runs that charge is never stable.", "O₂ is taken as no richer than at 1000 K and 1 bar, and all else is at 0 K. With the Fermi level less than 0.44 eV above the valence-band top, or less than 1.80 eV below the conduction-band bottom, its energy is below zero, so it would form until it had pushed the Fermi level back.", "Only the nearest neighbours are listed, so longer bonds may be left out. HSE06 often makes so wide a gap too narrow, by a few tenths of an eV or, in the widest, by over 2 eV, so levels may lie further from one edge or both than is given, and one just inside the true gap may be missed. The edges' error also passes into the formation energies of charged states, and of those with a shallow or localised carrier.", "The remaining notes are on the crystal's structure and ground state.", "The crystal's structure is within 0.1 Å of space group Ima2.", "The crystal's relaxation began in space group P1 with 12 atoms in the primitive cell, and ended within 0.03 Å of the higher symmetry of space group Cc."]}, "run_times": {"this_property": ["Our DFT code, r²SCAN single point (12 atoms, 45 k-points): 9 s on 4 vCPUs (AMD EPYC).", "Our DFT code, r²SCAN single point (12 atoms, 210 k-points): 10 s on 16 vCPUs (AMD EPYC).", "Our DFT code, HSE06 single point with band energies (12 atoms, 45 k-points, bands at 6 k-points): 77 s on 16 vCPUs (AMD EPYC).", "Our DFT code, r²SCAN single point with band energies (12 atoms, 112 k-points, bands at 4 k-points): 23 s on 4 vCPUs (AMD EPYC).", "Our DFT code, r²SCAN DFPT Γ-point phonons, permittivity and Born charges with their ground state (12 atoms, 45 k-points, 256-point k-mesh for the density and further k-points of its own for the field's response): 62 s on 16 vCPUs (AMD EPYC).", "Our DFT code, r²SCAN DFPT Γ-point phonons with their ground state (12 atoms, 200 k-points): 77 s on 16 vCPUs (AMD EPYC).", "pydefect, finite-size charge corrections, 14 runs: 2 to 4 s each on 4 vCPUs (AMD EPYC), summing to 42 s.", "Its runs, timed or not, include those on the perfect crystal, and any on an element, but not those behind its hull of competing phases."]}}